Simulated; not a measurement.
{"formula": "YS", "space_group": "Fm-3m", "property": "the elastic constants, and the bulk, shear and Young's moduli", "method": {"name": "small strains, starting from the crystal as relaxed in rev-vdW-DF2", "program": "VASP 6.6.1", "run_in": "rev-vdW-DF2", "as_run": ["VASP strained the relaxed crystal, in rev-vdW-DF2."], "in_general": "The cell is strained slightly along each independent direction, its atoms are relaxed, and the elastic constants are read from the stresses, in the ground state's own method and magnetic order. The moduli are Hill's means for a dense polycrystal at 0 K. They say how a perfect crystal gives at first, and nothing of when it yields or breaks. Our DFT code, VASP or ABINIT gives the forces and stresses, and our own scripts fit the constants to them. Outside our DFT code they also relax the atoms, and they correct VASP's stress for its cutoff."}, "notes": ["VASP strained the relaxed crystal, in rev-vdW-DF2."], "caution": "Some of these results are doubtful; see the notes after them.", "values": {"bulk_modulus_in_GPa": 100, "shear_modulus_in_GPa": 46, "Young's_modulus_in_GPa": 119}, "structure": {"cell": {"a": 5.501}, "sites": [["Y", "4a", 0, 0, 0], ["S", "4b", 0.5, 0.5, 0.5]], "relaxed_in": "rev-vdW-DF2", "starting_structure": "a measured one from the Crystallography Open Database"}, "notes_on_the_results": {"notes": ["Elastic constants in GPa (atoms relaxed under strains of about 2%): C₁₁ = 250, C₁₂ = 25.1, C₄₄ = 22.6.", "A polycrystal, by Hill's mean: bulk modulus 99.9 GPa, shear modulus 45.8 GPa, Young's modulus 119 GPa, Poisson's ratio 0.30. The crystal is so anisotropic that the mean is only a rough guide, since Reuss's and Voigt's bounds put the shear modulus between 33.2 and 58.5 GPa."]}, "run_times": {"this_calculation": ["The learned potential PET-OMat, finite-difference Hessian to precondition DFT's relaxation, 2 runs (2 atoms): 1 s each on 4 vCPUs (AMD EPYC).", "VASP, rev-vdW-DF2 relaxation in a fixed cell for the elastic constants, 2 runs (2 atoms, 21×21×21 k-mesh, 1 step): 87 to 89 s each on 16 vCPUs (AMD EPYC).", "Together these used 47 vCPU-minutes."]}}